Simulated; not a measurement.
{"formula": "LaAgOTe", "space_group": "P4/nmm", "property": "point defect", "of": {"defect": "Zr on La's site"}, "method": {"name": "HSE06 supercell at one k-point, with the atoms held where r²SCAN left them after a search in PBEsol, and corrected for its size", "program": "VASP 6.6.1, with our DFT code for the band gap and the permittivities, and pydefect 0.10.1 for the correction"}, "notes": ["Charges from +1 to −1 were calculated, in a supercell of 48 atoms whose images lie 9.5 Å apart. There, at one mean-value k-point, away from Γ, VASP relaxed nine defect structures with PBEsol, and then, with r²SCAN, the best at each charge that the defect held. A relaxation stops, often at its first step in the second functional, once it is predicted to gain under 4 meV more in the first or 8 meV in the second, and that gain is counted. One that runs out of steps may have up to 50 meV left. The size correction (after Kumagai and Oba) uses a static permittivity of 17 to 21 by axis.", "Where Zr has a partly filled d or f shell, its levels are less sure, since its structures and spins come from semilocal functionals, and a hybrid too can misplace such a shell. Much of the conduction-band bottom lies on La, whose 4f levels r²SCAN misplaces, so the defect's levels are less sure than usual.", "Only the nearest neighbours are listed, so longer bonds may be left out.", "The remaining notes are on the crystal's structure and ground state.", "r²SCAN puts Cu's and Ag's filled d levels too high, so such a compound's gap is typically 0.6 to 1.1 eV too narrow, and can close.", "With spin–orbit coupling a gap in r²SCAN is usually too narrow, so it needn't be nearer the real one than the gap without."], "caution": "Some of these results are doubtful; see the notes after them.", "values": {"host_band_gap_eV": 2.4, "stable_charges": [1, 0, -1], "transition_levels": [{"charges": "+1/0", "above_valence_band_eV": 1.45, "below_conduction_band_eV": 0.95}, {"charges": "0/-1", "above_valence_band_eV": 2.03, "below_conduction_band_eV": 0.37}]}, "structure": {"origin_choice": 2, "cell": {"a": 4.236, "c": 9.983}, "sites": [["Ag", "2a", 0.75, 0.25, 0], ["La", "2c", 0.25, 0.25, 0.3838], ["O", "2b", 0.75, 0.25, 0.5], ["Te", "2c", 0.25, 0.25, 0.802]], "relaxed_in": "r²SCAN", "starting_structure": "a calculated one, made by putting other elements into a structure from the Materials Project or the Crystallography Open Database and relaxing it with the learned potential PET-OMat"}, "ground_state": {"method": "r²SCAN", "program": "our DFT code", "energy_above_hull_meV_per_atom": 0, "magnetic_order": "none"}, "notes_on_the_results": {"notes": ["VASP then ran HSE06 on four of the defect's structures and on the perfect cell, with the atoms held. Those are the states that were stable in r²SCAN or might become so, with any other spin that lay lowest in PBEsol but that neither of the two could hold, and the hybrid hasn't tested any other charge. The valence-band top is the perfect cell's highest level, moved by r²SCAN's step from its k-point to the true top, and the gap of 2.4 eV is HSE06's by our DFT code. These values leave out spin–orbit coupling, which narrows the ground state's gap by 0.23 eV.", "As the Fermi level rises through the gap, the defect's charge goes from +1 to 0, then −1. (+1/0) lies 1.45 eV above the valence-band top and 0.95 eV below the conduction-band bottom. (0/−1) lies 2.03 eV above the valence-band top and 0.37 eV below the conduction-band bottom.", "Counting from the valence-band top, the study from r²SCAN's energies, in the same gap, has (+1/0) at 1.36 eV; (0/−1) unsettled at 2.09 eV. That study's energy at a charge of 0 isn't plain r²SCAN's, whose self-interaction tends to spread a carrier. The trapped electron's energy is taken from its orbital, as calculated in the same structure without that carrier. Not all of that study's levels are settled.", "At a charge of +1, it has 4 O at 2.09 Å, where La had 4 O at 2.41 Å, and lies 0.4 Å off the site. At a charge of 0, with one unpaired electron and 75% of the atoms' spin on one Zr, it has 4 O at 2.10 to 2.13 Å, where La had 4 O at 2.41 Å, and lies 0.5 Å off the site. At a charge of −1, it has 4 O at 2.08 to 2.15 Å, where La had 4 O at 2.41 Å, and lies 0.6 Å off the site.", "With self-interaction taken out, the study in r²SCAN traps an electron 1.03 eV from the conduction-band bottom, at a charge of 0. Methods can differ by half an eV or more on such a carrier, even on one structure."], "on_the_method": {"known_error": "Twenty donors' levels were 0.13 eV from measured ones on average, but the eight deeper than 0.1 eV were 0.3 off and the worst 1.2."}}, "run_times": {"this_property": ["Our DFT code, r²SCAN single point (8 atoms, 64 k-points): 4 s on 4 vCPUs (AMD EPYC).", "Our DFT code, HSE06 single point with band energies (8 atoms, 64 k-points, bands at 2 k-points): 66 s on 16 vCPUs (Intel Xeon).", "Our DFT code, r²SCAN single point with band energies (8 atoms, 147 k-points, bands at 4 k-points): 6 s on 4 vCPUs (AMD EPYC).", "Our DFT code, r²SCAN DFPT Γ-point phonons, permittivity and Born charges with their ground state (8 atoms, 100 k-points, further k-points of its own for the field's response): 32 s on 16 vCPUs (AMD EPYC).", "pydefect, finite-size charge corrections, 18 runs: 2 to 5 s each on 4 vCPUs, summing to 58 s.", "Its runs, timed or not, include those on the perfect crystal, and the semilocal search for the defect's structures."]}}